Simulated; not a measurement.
{"formula": "Hf2Pd4Au3", "space_group": "C2/m", "property": "optical response and colour of a metal", "method": {"name": "r²SCAN", "program": "dft", "known_error": "In our tests on 21 metals, its reflectance near 633 nm missed the measured one by 4 percentage points in the median, but by 19 to 28 in copper, TiN and AuAl₂, and in an earlier test by 38 in VN."}, "notes": ["The spectrum is that of independent particles, without local fields or spin–orbit coupling. The free electrons' damping isn't calculated, but taken as 0.1 eV. The transitions between bands are smeared by 0.1 eV, and their lifetimes, which would smooth peaks and dips, are left out.", "A reflectance is a flat surface's at normal incidence, and the colour is that of its mirror reflection in daylight. They and ε are means over polarisations. The film is free-standing and has that mean ε, and the sunlight is AM1.5G. The sphere is far smaller than the wavelength, and a value for a range is a mean over photon energy.", "r²SCAN puts the filled d bands of Au too high, so any transitions from them begin too low, in a true metal by some tenths of an eV.", "The lowest plasmon is taken as the first energy at which ε₁ rises through zero with an ε₂ under 2, or under 5 if that zero is sharp. The strongest peak of energy loss can lie far higher. Over 8 eV ε₁ often grazes zero, so the plasmon can be many eV wide, and another zero could have counted. Its energy hasn't been tested against measurement."], "values": {"unscreened_plasma_energy_of_free_electrons_eV": 3.69, "least_unscreened_plasma_energy_over_polarisations_eV": 3.21, "polarisation_of_plasmon_and_onset": "in the direction in which the crystal conducts best", "lowest_plasmon_eV": 12.05, "interband_onset_eV": null, "reflectance_percent": {"450 nm": 52, "550 nm": 49, "633 nm": 49, "650 nm": 48}, "permittivity_at_633_nm": {"ε1": 10, "ε2": 20}, "interband_ε2": {"0.5 eV": 56, "0.75 eV": 27, "1 eV": 18, "1.25 eV": 18, "1.5 eV": 16, "2 eV": 20, "3 eV": 17, "5 eV": 10}, "colour_CIELAB": {"L*": 76, "a*": 0, "b*": -2, "C*": 2}, "sunlight_absorbed_by_an_opaque_piece_percent": 48, "daylight_through_a_10_nm_film_percent": 21, "width_of_hyperbolic_range_eV": 0.0, "absorption_of_a_small_sphere_in_water_um2_per_um3": {"400 to 700 nm": 11, "700 to 1350 nm": 6.0}, "mean_interband_ε2_from_800_to_2500_nm": 23}, "structure": {"cell": {"a": 9.009, "b": 4.031, "c": 8.632, "beta": 107.39}, "sites": [["Hf", "4i", 0.3304, 0, 0.7776], ["Pd", "4i", 0.0017, 0, 0.3255], ["Pd", "4i", 0.3333, 0, 0.1076], ["Au", "2a", 0, 0, 0], ["Au", "4i", 0.3349, 0, 0.4423]], "relaxed_in": "r²SCAN", "starting_structure": "a calculated one from the Alexandria database"}, "ground_state": {"method": "r²SCAN", "program": "dft", "energy_above_hull_meV_per_atom": 9, "magnetic_order": "none"}, "notes_on_the_results": {"notes": ["The free electrons' plasma energy is 3.69 eV (4.1 along b, 3.7 at 31° from a and 3.2 at 49° from c). The plasmon is given for light polarised in the direction in which the crystal conducts best. That polarisation's ε₁ first rises through zero at 1.06 eV, but with an ε₂ of 14 that is too damped to count as a plasmon. The lowest zero that is sharp, or has little loss, is the plasmon at 12.05 eV.", "Up to 8 eV, the mean ε₂ of the transitions between bands has a local peak of 23 at 2.5 eV. For light polarised in the direction in which the crystal conducts best, the ε₂ of the transitions between bands is already over 1 at 0.3 eV, the lowest energy that is looked at, so no onset is given. A clear window, in which it stays under 1 just above the plasmon, is looked for only where the plasmon lies under 5 eV.", "At 633 nm, depending on the polarisation, the reflectance runs from 46 to 51%, a contrast of 6 points by the unrounded values.", "The absorption of a small sphere of it in water has no strong, clear peak between 0.5 and 5 eV, but rises to 52 μm² per μm³ by 5 eV. The sphere's plasmon needs ε₁ near −3.5 and a small ε₂.", "From 3.11 eV to 4.16 eV, ε₁ is negative for one polarisation and positive for another, and that is the widest of several such stretches. But to count as hyperbolic it has to be larger in size than ε₂ in both, and no such range is 0.05 eV wide. Within that stretch it comes nearest at 4.00 eV, where ε is −1.5 + 13i nearly perpendicular to the ab plane and 2.0 + 17i at 6° from a."]}, "run_times": {"this_property": ["r²SCAN single point with independent-particle optics (9 atoms, 480 k-points, 240-point k-mesh for the optics, 167 bands, k·p interpolation between the k-points): 71 s on 16 vCPUs (AMD EPYC)."]}}